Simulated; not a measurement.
{"series": "Core levels after a step on several surfaces: ZrCp(NMe₂)₃ dissociates at its bond to NMe₂", "what_changes": "the surface", "about": "These values are gathered from the members' own records, and the series may have further members that aren't given here. A pair of members is compared in the methods that have both. The methods disagree on it if two put it in opposite orders, each by more than any stated margin, and it's otherwise too close to tell if one is within that margin. Signs are counted likewise. A percentage is null where the mean size is within the margin. Agreement between methods doesn't show that they're right.", "quantities": [{"quantity": "Zr 3d5/2 binding energy from the clean face's vacuum level, in eV", "methods_and_checks": ["Plane-wave PAW DFT in VASP 6.6.1, as the difference of total energies with and without a core hole, corrected on a surface for the hole's periodic images. Each functional takes the same structure, which r²SCAN+rVV10 in our DFT code relaxed, mostly from a learned potential's proposal. Each element's binding energies are tied to one measured line, so the functionals' agreement on their size shows little, and it's their changes between members that test them. The runs have a frozen core, and on our test molecules r²SCAN's 2p shifts of Al, Si, P and S were on average 6 to 7% larger than all-electron PySCF's, by up to 0.6 eV, and some metals' were off by as large a share or more. A small shift whose initial- and final-state parts nearly cancel can be off by a larger one. A member with unlike atoms of an element gives the sort that its note names. Unless the quantity names an element, that atom can be of another element from one member to the next, as the one that binds comes first. Outside metals each face has its own zero, its vacuum level, so a change of binding energy between faces includes that of their potentials, and spectra wouldn't show it as it stands. Members can differ in their site and coverage, and their own records have the known errors."], "members": [{"member": "bare Ge(100), with buckled dimers (p(2×2))", "note": "3d5/2 of Zr in C9H17N2Zr, bonded to 2 N and 5 C, and to Ge of the surface; its own record has a doubt; its sort is unchecked against measurements. Its energy was slow to settle, probably as electrons drifted into a level that the hole pulls down, so every functional's value may include some or all of that transfer.", "HSE06": 185.4, "PBEsol": 185.22}, {"member": "bare monoclinic HfO₂(-111)", "note": "3d5/2 of Zr in C9H17N2Zr, bonded to 2 N and 5 C, and to 2 O of the surface; its own record has a doubt; its sort is unchecked against measurements", "r²SCAN": 186.66, "HSE06": 186.65, "PBEsol": 186.37}, {"member": "bare wurtzite ZnO(10-10)", "note": "3d5/2 of Zr in C9H17N2Zr, bonded to 2 N and 5 C, and to 2 O of the surface; its sort is unchecked against measurements", "r²SCAN": 186.99, "HSE06": 187.04, "PBEsol": 186.63}]}, {"quantity": "N 1s binding energy from the clean face's vacuum level, in eV", "methods_and_checks": ["Plane-wave PAW DFT in VASP 6.6.1, as the difference of total energies with and without a core hole, corrected on a surface for the hole's periodic images. Each functional takes the same structure, which r²SCAN+rVV10 in our DFT code relaxed, mostly from a learned potential's proposal. Each element's binding energies are tied to one measured line, so the functionals' agreement on their size shows little, and it's their changes between members that test them. The runs have a frozen core, and on our test molecules r²SCAN's 2p shifts of Al, Si, P and S were on average 6 to 7% larger than all-electron PySCF's, by up to 0.6 eV, and some metals' were off by as large a share or more. A small shift whose initial- and final-state parts nearly cancel can be off by a larger one. A member with unlike atoms of an element gives the sort that its note names. Unless the quantity names an element, that atom can be of another element from one member to the next, as the one that binds comes first. Outside metals each face has its own zero, its vacuum level, so a change of binding energy between faces includes that of their potentials, and spectra wouldn't show it as it stands. Members can differ in their site and coverage, and their own records have the known errors."], "members": [{"member": "bare Ge(100), with buckled dimers (p(2×2))", "note": "1s of N in C9H17N2Zr, bonded to 2 C and Zr, and to Ge of the surface; its sort is unchecked against measurements", "r²SCAN": 403.78, "HSE06": 403.81, "PBEsol": 403.83}, {"member": "bare monoclinic HfO₂(-111)", "note": "1s of N in C9H17N2Zr, bonded to 2 C and Zr, and to Hf of the surface; its own record has a doubt; its sort is unchecked against measurements", "r²SCAN": 403.46, "HSE06": 403.52, "PBEsol": 403.66}, {"member": "bare wurtzite ZnO(10-10)", "note": "1s of N in C2H6N, bonded to 2 C, and to 2 Zn of the surface; its sort is unchecked against measurements", "r²SCAN": 402.83, "HSE06": 402.81, "PBEsol": 403.07}], "agreement": {"margin": 0.1, "all methods": {"on_each_member's_sign": {"agree": 3, "disagree": 0}, "on_each_pair's_order": {"agree": 3, "disagree": 0}}, "HSE06 against r²SCAN": {"on_each_member's_sign": {"agree": 3, "disagree": 0}, "on_each_pair's_order": {"agree": 3, "disagree": 0}, "mean_difference": 0.0233, "mean_absolute_difference_as_percent_of_the_mean_size": 0.0, "mean_absolute_difference_in_changes_between_members_as_percent_of_their_mean_size": 8.4}, "PBEsol against r²SCAN": {"on_each_member's_sign": {"agree": 3, "disagree": 0}, "on_each_pair's_order": {"agree": 3, "disagree": 0}, "mean_difference": 0.163, "mean_absolute_difference_as_percent_of_the_mean_size": 0.0, "mean_absolute_difference_in_changes_between_members_as_percent_of_their_mean_size": 20.0}}}, {"quantity": "C 1s binding energy from the clean face's vacuum level, in eV", "methods_and_checks": ["Plane-wave PAW DFT in VASP 6.6.1, as the difference of total energies with and without a core hole, corrected on a surface for the hole's periodic images. Each functional takes the same structure, which r²SCAN+rVV10 in our DFT code relaxed, mostly from a learned potential's proposal. Each element's binding energies are tied to one measured line, so the functionals' agreement on their size shows little, and it's their changes between members that test them. The runs have a frozen core, and on our test molecules r²SCAN's 2p shifts of Al, Si, P and S were on average 6 to 7% larger than all-electron PySCF's, by up to 0.6 eV, and some metals' were off by as large a share or more. A small shift whose initial- and final-state parts nearly cancel can be off by a larger one. A member with unlike atoms of an element gives the sort that its note names. Unless the quantity names an element, that atom can be of another element from one member to the next, as the one that binds comes first. Outside metals each face has its own zero, its vacuum level, so a change of binding energy between faces includes that of their potentials, and spectra wouldn't show it as it stands. Members can differ in their site and coverage, and their own records have the known errors."], "members": [{"member": "bare Ge(100), with buckled dimers (p(2×2))", "note": "1s of C in C9H17N2Zr, bonded to 3 H and N; its sort is unchecked against measurements", "r²SCAN": 290.62, "HSE06": 290.6, "PBEsol": 290.49}, {"member": "bare monoclinic HfO₂(-111)", "note": "1s of C in C9H17N2Zr, bonded to 3 H and N; the mean of 3 at 290.68 and 1 at 291.07 in r²SCAN; its own record has a doubt; its sort is unchecked against measurements", "r²SCAN": 290.77, "HSE06": 290.83, "PBEsol": 290.73}, {"member": "bare wurtzite ZnO(10-10)", "note": "1s of C in C2H6N, bonded to 3 H and N; its sort is unchecked against measurements", "r²SCAN": 290.11, "HSE06": 290.12, "PBEsol": 290.1}], "agreement": {"margin": 0.1, "all methods": {"on_each_member's_sign": {"agree": 3, "disagree": 0}, "on_each_pair's_order": {"agree": 3, "disagree": 0}}, "HSE06 against r²SCAN": {"on_each_member's_sign": {"agree": 3, "disagree": 0}, "on_each_pair's_order": {"agree": 3, "disagree": 0}, "mean_difference": 0.0167, "mean_absolute_difference_as_percent_of_the_mean_size": 0.0, "mean_absolute_difference_in_changes_between_members_as_percent_of_their_mean_size": 12.1}, "PBEsol against r²SCAN": {"on_each_member's_sign": {"agree": 3, "disagree": 0}, "on_each_pair's_order": {"agree": 3, "disagree": 0}, "mean_difference": -0.06, "mean_absolute_difference_as_percent_of_the_mean_size": 0.0, "mean_absolute_difference_in_changes_between_members_as_percent_of_their_mean_size": 18.2}}}, {"quantity": "shift from the substrate's own line, of a surface atom that the species has changed, in eV", "methods_and_checks": ["Plane-wave PAW DFT in VASP 6.6.1, as the difference of total energies with and without a core hole, corrected on a surface for the hole's periodic images. Each functional takes the same structure, which r²SCAN+rVV10 in our DFT code relaxed, mostly from a learned potential's proposal. Each element's binding energies are tied to one measured line, so the functionals' agreement on their size shows little, and it's their changes between members that test them. The runs have a frozen core, and on our test molecules r²SCAN's 2p shifts of Al, Si, P and S were on average 6 to 7% larger than all-electron PySCF's, by up to 0.6 eV, and some metals' were off by as large a share or more. A small shift whose initial- and final-state parts nearly cancel can be off by a larger one. A member with unlike atoms of an element gives the sort that its note names. Unless the quantity names an element, that atom can be of another element from one member to the next, as the one that binds comes first. Outside metals each face has its own zero, its vacuum level, so a change of binding energy between faces includes that of their potentials, and spectra wouldn't show it as it stands. Members can differ in their site and coverage, and their own records have the known errors."], "members": [{"member": "bare Ge(100), with buckled dimers (p(2×2))", "note": "3d5/2 of surface Ge bonded to 3 Ge, and to N of the species; the mean of 1 at -0.01 and 1 at 0.34 in r²SCAN; its sort is unchecked against measurements", "r²SCAN": 0.17, "HSE06": 0.18, "PBEsol": 0.13}, {"member": "bare TiN(100)", "note": "2p3/2 of surface Ti bonded to 5 N, and to N of the species; its own record has a doubt; its sort is unchecked against measurements", "r²SCAN": 0.11, "RPBE": 0.07, "PBEsol": 0.07}, {"member": "bare monoclinic HfO₂(-111)", "note": "4f7/2 of surface Hf bonded to 6 O, and to N of the species; its own record has a doubt; its sort is unchecked against measurements", "r²SCAN": -0.03, "HSE06": 0.0, "PBEsol": -0.04}, {"member": "bare wurtzite ZnO(10-10)", "note": "2p3/2 of surface Zn bonded to 3 O, and to N of the species; the mean of 2 at -0.18 and 2 at 0.63 in r²SCAN; its sort is unchecked against measurements", "r²SCAN": 0.23, "HSE06": 0.21, "PBEsol": 0.21}], "agreement": {"margin": 0.1, "all methods": {"on_each_member's_sign": {"agree": 2, "disagree": 0, "too_close_to_tell": 2}, "on_each_pair's_order": {"agree": 4, "disagree": 0, "too_close_to_tell": 2}}, "PBEsol against r²SCAN": {"on_each_member's_sign": {"agree": 2, "disagree": 0, "too_close_to_tell": 2}, "on_each_pair's_order": {"agree": 4, "disagree": 0, "too_close_to_tell": 2}, "mean_difference": -0.0275, "mean_absolute_difference_as_percent_of_the_mean_size": 20.4, "mean_absolute_difference_in_changes_between_members_as_percent_of_their_mean_size": 13.1}, "HSE06 against r²SCAN": {"on_each_member's_sign": {"agree": 2, "disagree": 0, "too_close_to_tell": 1}, "on_each_pair's_order": {"agree": 2, "disagree": 0, "too_close_to_tell": 1}, "mean_difference": 0.00667, "mean_absolute_difference_as_percent_of_the_mean_size": 14.0, "mean_absolute_difference_in_changes_between_members_as_percent_of_their_mean_size": 19.2}}}]}